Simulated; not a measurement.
{"formula": "Mn2CoGa", "space_group": "Imm2", "property": "lattice thermal conductivity", "of": {"temperature_K": 300}, "method": {"name": "the phonons' Boltzmann equation with three-phonon, four-phonon and isotope scattering but none by electrons or spins, and wave-like tunnelling between branches, on forces from r²SCAN", "program": "The DFT code, phono3py 4.13 and FourPhonon 1.3, with our own scripts for the force constants", "known_error": "In our test on six metals, against the lattice's part in published calculations that have the electrons' scattering, three came within 15% and three were about 2 to 4 times too high, and four carbides and nitrides that we checked for their high values were 4 to 9 times too high."}, "notes": ["The crystal is taken as perfectly ordered, and any mixing of its elements on one kind of site, as in a solid solution, would usually lower the conductivity, and greatly if their masses differ widely.", "The conductivity is a mean over directions, for the perfect lattice as it is at 0 K, whether or not that survives to this temperature.", "The force constants were fitted to the forces in 140 randomly displaced supercells, without the long-range forces of Born charges, which need a gap.", "The forces are those of the antiferromagnetic state that was calculated, at 0 K. Heat that the spins carry is left out, and so is their scattering of phonons. That scattering would lower the lattice's part, above all where the spins are disordered.", "In r²SCAN the crystal has no gap, or one of under 0.1 eV. Heat that electrons carry, which is most of a good metal's, is left out, and so is their scattering of phonons. In our test, InAs, InSb and black phosphorus, whose calculated gaps are under 0.1 eV, came within 13% of their measured conductivities. Cu, TiC and θ-TaN came within 15% of the lattice's part in published calculations that have that scattering, but W was 4 times as high. Al was about 2 to 3.5 times as high as published even without it. TiN, HfN, TaC and NbC, which were checked for their high values, were 4 to 9 times as high as published lattice parts.", "The strongest bonds set the cubic forces' share, which says little of a loosely held atom.", "The carriers' medians are weighted by the heat that each mode carries, and that of the free path needn't be the product of the other two. These medians follow whichever modes still carry the heat, so more scattering can raise them.", "Branches are counted from the lowest at each wavevector.", "The phonons' mesh has 3,990 wavevectors, and a listed mode's share of the heat is that of all its equivalent wavevectors together. The modes nearest Γ also stand for the longer waves that the mesh misses, so their shares, and those of the lowest frequencies, depend on the mesh.", "Tunnelling between branches is in the conductivity, and is left out of the shares of the heat and of the medians.", "The grains' walls are taken to scatter every phonon. The values by axis within one grain have the bulk crystal's tunnelling.", "An element's sites are numbered in the order in which the structure lists them.", "The heat capacity and the diffusivity too are the vibrations' alone.", "The supercells' electrons are smeared by 0.2 eV, which weakens any anomaly that comes from the Fermi surface.", "Wavevectors q are in the reciprocal axes of the conventional cell.", "The remaining notes are on the crystal's structure and ground state.", "r²SCAN puts the magnetic metals Cr, Fe and Co too low in energy beside many of their compounds, so one that has been made can seem unstable, most of all where that element is among its competing phases.", "r²SCAN can give a metal moments that are too large, or that the real one lacks, and can choose the wrong order.", "r²SCAN's large moments on Mn made several metals' volumes over 5% too large in our tests."], "caution": "The crystal's structure or ground state is in some doubt; see the notes after the results.", "structure": {"cell": {"a": 3.13, "b": 4.135, "c": 8.097}, "sites": [["Mn", "2a", 0, 0, 0], ["Mn", "2b", 0, 0.5, 0.2464], ["Co", "2a", 0, 0, 0.5007], ["Ga", "2b", 0, 0.5, 0.759]], "relaxed_in": "r²SCAN", "starting_structure": "a calculated one from the Materials Project"}, "values": {"conductivity_W_per_m_K": 15, "conductivity_by_axis_W_per_m_K": {"a": 17, "b": 15, "c": 13}, "isotopically_pure_conductivity_W_per_m_K": 15, "conductivity_in_100_nm_grains_W_per_m_K": 12, "conductivity_by_axis_within_one_100_nm_grain_W_per_m_K": {"a": 13, "b": 12, "c": 9.9}, "frequency_below_which_heat_is_carried_in_100_nm_grains_cm-1": {"50%": 130, "90%": 210}, "percent_of_heat_by_the_lowest_three_branches_in_100_nm_grains": 61, "lattice_thermal_diffusivity_mm2_per_s": 5.1, "isochoric_heat_capacity_MJ_per_m3_K": 2.94, "heat_carriers": {"median_free_path_nm": 16, "median_speed_km_per_s": 2.7, "median_lifetime_ps": 6.0, "percent_of_heat_capacity_that_carries_half_the_heat": 6.5}, "frequency_below_which_heat_is_carried_cm-1": {"50%": 117, "90%": 204}, "percent_of_heat_by_frequency_cm-1": {"0 to 25": 3, "25 to 50": 12, "50 to 75": 11, "75 to 100": 15, "100 to 125": 14, "125 to 150": 12, "150 to 175": 13, "175 to 200": 10, "200 to 225": 6, "over 225": 5}, "percent_of_heat_by_branch": {"1": 24, "2": 18, "3": 24, "4": 7, "5": 9, "6": 6, "7 to 12": 12}, "modes_that_carry_the_most_heat": [{"branch": 3, "at": "q = (1/19, 0, 0)", "equivalent_wavevectors": 2, "frequency_cm-1": 26, "speed_km_per_s": 4.6, "lifetime_ps": 110, "percent_of_heat": 1.2}, {"branch": 3, "at": "q = (0, 0, 1/7)", "equivalent_wavevectors": 2, "frequency_cm-1": 33, "speed_km_per_s": 5.5, "lifetime_ps": 55, "percent_of_heat": 0.9}, {"branch": 3, "at": "q = (0, 1/15, 1/7)", "equivalent_wavevectors": 4, "frequency_cm-1": 37, "speed_km_per_s": 4.6, "lifetime_ps": 47, "percent_of_heat": 0.9}, {"branch": 3, "at": "q = (0, 1/15, 0)", "equivalent_wavevectors": 2, "frequency_cm-1": 30, "speed_km_per_s": 5.6, "lifetime_ps": 48, "percent_of_heat": 0.7}, {"branch": 3, "at": "q = (1/19, 1/15, 1/7)", "equivalent_wavevectors": 8, "frequency_cm-1": 56, "speed_km_per_s": 5.6, "lifetime_ps": 14, "percent_of_heat": 0.7}, {"branch": 3, "at": "q = (1/19, 1/15, 0)", "equivalent_wavevectors": 4, "frequency_cm-1": 47, "speed_km_per_s": 5.9, "lifetime_ps": 19, "percent_of_heat": 0.6}, {"branch": 1, "at": "q = (1/19, 1/15, 1/7)", "equivalent_wavevectors": 8, "frequency_cm-1": 22, "speed_km_per_s": 3.1, "lifetime_ps": 36, "percent_of_heat": 0.5}, {"branch": 3, "at": "q = (1/19, 0, 1/7)", "equivalent_wavevectors": 4, "frequency_cm-1": 49, "speed_km_per_s": 5.9, "lifetime_ps": 15, "percent_of_heat": 0.5}], "heat_capacity_weighted_anharmonic_linewidth_percent_of_frequency": 0.73, "cubic_forces_at_classical_thermal_displacements_percent_of_harmonic": 14, "four_phonon_percent_of_heat_carrying_phonons_scattering": 9, "tunnelling_percent_of_conductivity": 1}, "ground_state": {"method": "r²SCAN", "program": "dft", "energy_above_hull_meV_per_atom": 40, "magnetic_order": "antiferromagnetic", "kind_of_order_is_decided_in_this_method": false}, "notes_on_the_results": {"notes": ["The conductivity would be 11% higher without four-phonon scattering, and 4% lower in the relaxation-time approximation.", "Our own correction for the longest sound waves, which phono3py's mesh samples poorly, gives 4% of the conductivity.", "By the fitted force constants, the lowest optical mode at Γ is 129 cm⁻¹, moving the atoms mostly along b, with 38% of its kinetic energy on Ga, 32% on Mn (20% on Mn1 and 11% on Mn2) and 31% on Co; and the lowest mode of the waves that double the cell, at q = (1/2, 1/2, 0), is 79 cm⁻¹, with 51% of its kinetic energy on Ga and 41% on Mn (38% on Mn2).", "A separate calculation of its harmonic spectrum, by frozen waves, found no imaginary mode at its own wavevectors.", "The remaining notes are on the crystal's structure and ground state.", "The crystal's relaxation began in space group F-43m with 4 atoms in the primitive cell, and didn't keep that symmetry.", "The crystal lies 40 meV per atom above another structure of this formula, one from our own calculations in space group Cmcm.", "The magnetic order is undecided, since the order that was lowest in rougher runs has no final run on this structure.", "The pattern of the opposed spins is in doubt, since the order that was lowest in rougher runs seems to lack a change of structure by which the ground state gained.", "Against the structure on which the magnetic orders were first compared, the lowest one's relaxation strains the crystal by up to 35.4% and shifts atoms by up to 0.05 Å."]}, "run_times": {"this_property": ["Drawing of randomly displaced supercells: 1 s on 4 vCPUs (AMD EPYC).", "r²SCAN single point, 144 runs (spin-polarised): from 26 s (24 atoms, 60 k-points) to 2.2 min (40 atoms, 80 k-points) on 16 vCPUs (AMD EPYC), summing to 2.3 h.", "phono3py and FourPhonon, phonon Boltzmann transport with three-phonon scattering and randomly sampled four-phonon processes, after a fit of force constants to given forces (4 atoms, 3,990 three-phonon q-points): 7.6 min on 16 vCPUs (AMD EPYC).", "Together these used 39 vCPU-hours."]}}